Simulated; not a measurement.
{"formula": "TiAg", "space_group": "P4/nmm", "property": "lattice thermal conductivity", "of": {"temperature_K": 300}, "method": {"name": "the phonons' Boltzmann equation with three-phonon, four-phonon and isotope scattering but none by electrons, and wave-like tunnelling between branches, on forces from r²SCAN", "program": "The DFT code, phono3py 4.13 and FourPhonon 1.3, with our own scripts for the force constants", "known_error": "In our test on six metals, against the lattice's part in published calculations that have the electrons' scattering, three came within 15% and three were about 2 to 4 times too high, and four carbides and nitrides that we checked for their high values were 4 to 9 times too high."}, "notes": ["The conductivity is a mean over directions, for the perfect lattice as it is at 0 K, whether or not that survives to this temperature.", "The force constants were fitted to the forces in 96 randomly displaced supercells, without the long-range forces of Born charges, which need a gap.", "In r²SCAN the crystal has no gap, or one of under 0.1 eV. Heat that electrons carry, which is most of a good metal's, is left out, and so is their scattering of phonons. In our test, InAs, InSb and black phosphorus, whose calculated gaps are under 0.1 eV, came within 13% of their measured conductivities. Cu, TiC and θ-TaN came within 15% of the lattice's part in published calculations that have that scattering, but W was 4 times as high. Al was about 2 to 3.5 times as high as published even without it.", "The strongest bonds set the cubic forces' share, which says little of a loosely held atom.", "The carriers' medians are weighted by the heat that each mode carries, and that of the free path needn't be the product of the other two. These medians follow whichever modes still carry the heat, so more scattering can raise them.", "The carriers' speed along a direction is only its part that way, and the figures that name no direction are of the mean.", "Branches are counted from the lowest at each wavevector.", "The phonons' mesh has 3,703 wavevectors, and a listed mode's share of the heat is that of all its equivalent wavevectors together. The modes nearest Γ also stand for the longer waves that the mesh misses, so their shares, and those of the lowest frequencies, depend on the mesh.", "Tunnelling between branches is in the conductivity, and is left out of the shares of the heat and of the medians. Tunnelling isn't calculated again for any figure in grains, with one isotope or without four-phonon scattering.", "The grains' walls are taken to scatter every phonon.", "The heat capacity and the diffusivity too are the vibrations' alone.", "The supercells' electrons are smeared by 0.2 eV, which weakens any anomaly that comes from the Fermi surface.", "Wavevectors q are in the reciprocal axes of the conventional cell."], "values": {"conductivity_W_per_m_K": 8.3, "conductivity_by_axis_W_per_m_K": {"a": 11, "b": 11, "c": 3.1}, "isotopically_pure_conductivity_W_per_m_K": 8.6, "conductivity_in_100_nm_grains_W_per_m_K": 7.1, "lattice_thermal_diffusivity_mm2_per_s": 3.7, "isochoric_heat_capacity_MJ_per_m3_K": 2.28, "heat_carriers": {"median_free_path_nm": 9.4, "median_speed_km_per_s": 2.3, "median_lifetime_ps": 4.5, "percent_of_heat_capacity_that_carries_half_the_heat": 13}, "heat_carriers_along_the_best_direction": {"median_speed_km_per_s": 1.9, "median_lifetime_ps": 3.8, "percent_of_heat_capacity_that_carries_half_the_heat": 7.7}, "heat_carriers_along_the_worst_direction": {"median_speed_km_per_s": 1.9, "median_lifetime_ps": 8.9, "percent_of_heat_capacity_that_carries_half_the_heat": 0.54}, "frequency_below_which_heat_is_carried_cm-1": {"50%": 112, "90%": 230}, "percent_of_heat_by_frequency_cm-1": {"0 to 50": 19, "50 to 100": 26, "100 to 150": 16, "150 to 200": 18, "200 to 250": 16, "250 to 300": 5}, "percent_of_heat_by_branch": {"1": 14, "2": 12, "3": 15, "4": 7, "5": 7, "6": 2, "7 to 12": 43}, "modes_that_carry_the_most_heat": [{"branch": 3, "at": "q = (1/23, 0, 0)", "equivalent_wavevectors": 4, "frequency_cm-1": 25, "speed_km_per_s": 4.9, "lifetime_ps": 44, "percent_of_heat": 1.6}, {"branch": 3, "at": "q = (1/23, 1/23, 0)", "equivalent_wavevectors": 4, "frequency_cm-1": 30, "speed_km_per_s": 4.1, "lifetime_ps": 57, "percent_of_heat": 1.2}, {"branch": 3, "at": "q = (1/23, 0, 1/7)", "equivalent_wavevectors": 8, "frequency_cm-1": 39, "speed_km_per_s": 4.8, "lifetime_ps": 18, "percent_of_heat": 1.2}, {"branch": 3, "at": "q = (0, 0, 1/7)", "equivalent_wavevectors": 2, "frequency_cm-1": 26, "speed_km_per_s": 4.4, "lifetime_ps": 67, "percent_of_heat": 1.2}, {"branch": 1, "at": "q = (1/23, 0, 1/7)", "equivalent_wavevectors": 8, "frequency_cm-1": 17, "speed_km_per_s": 2.2, "lifetime_ps": 78, "percent_of_heat": 1.0}, {"branch": 3, "at": "q = (2/23, 1/23, 1/7)", "equivalent_wavevectors": 16, "frequency_cm-1": 58, "speed_km_per_s": 3.9, "lifetime_ps": 11, "percent_of_heat": 0.7}, {"branch": 3, "at": "q = (1/23, 1/23, 1/7)", "equivalent_wavevectors": 8, "frequency_cm-1": 44, "speed_km_per_s": 4.5, "lifetime_ps": 13, "percent_of_heat": 0.6}, {"branch": 1, "at": "q = (2/23, 1/23, 0)", "equivalent_wavevectors": 8, "frequency_cm-1": 29, "speed_km_per_s": 3.6, "lifetime_ps": 21, "percent_of_heat": 0.6}], "heat_capacity_weighted_anharmonic_linewidth_percent_of_frequency": 1.2, "cubic_forces_at_classical_thermal_displacements_percent_of_harmonic": 16, "four_phonon_percent_of_heat_carrying_phonons_scattering": 14, "tunnelling_percent_of_conductivity": 1}, "structure": {"origin_choice": 2, "cell": {"a": 2.898, "c": 8.16}, "sites": [["Ti", "2c", 0.25, 0.25, 0.1158], ["Ag", "2c", 0.25, 0.25, 0.6274]], "relaxed_in": "r²SCAN", "starting_structure": "a calculated one from the Materials Project"}, "ground_state": {"method": "r²SCAN", "program": "dft", "energy_above_hull_meV_per_atom": 0, "magnetic_order": "none"}, "notes_on_the_results": {"notes": ["The conductivity would be 28% higher without four-phonon scattering, and 7% lower in the relaxation-time approximation. The rise without four-phonon scattering is more than those collisions' share suggests, partly since it rests on modes with little other scattering, which are sampled coarsely.", "Our own correction for the longest sound waves, which phono3py's mesh samples poorly, gives 4% of the conductivity.", "A separate calculation of its harmonic spectrum, by frozen waves, found no imaginary mode at its own wavevectors."]}, "run_times": {"this_property": ["Drawing of randomly displaced supercells: 1 s on 4 vCPUs (Intel Xeon).", "r²SCAN single point, 92 runs: from 11 s (20 atoms, 48 k-points) to 2.1 min (32 atoms, 45 k-points) on 16 vCPUs, summing to 54 min.", "r²SCAN single point, 8 runs (16 atoms, 60 k-points): 37 to 46 s each on 4 vCPUs (AMD EPYC), summing to 5.8 min.", "phono3py and FourPhonon, phonon Boltzmann transport with three-phonon scattering and randomly sampled four-phonon processes, after a fit of force constants to given forces (4 atoms, 3,703 three-phonon q-points): 2.5 min on 16 vCPUs (Intel Xeon).", "Together these used 15 vCPU-hours."]}}